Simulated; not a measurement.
{"formula": "AgCd2AlTe4", "space_group": "I-42m", "property": "doping limits", "method": {"name": "r²SCAN+rVV10 supercells of the charged native defects, at one k-point, corrected for their size, and set against HSE06's band edges", "program": "VASP 6.6.1, with our DFT code for the band edges and the permittivity, and pydefect 0.10.1 for the correction", "known_error": "Where two crystals' limits differed by 0.75 eV or more, the one with the lower value had reached the higher measured carrier density in 26 of 26 p-type pairs, mostly against three oxides, and 36 of 47 n-type ones, and in wide gaps the limits can be too hopeful by 0.7 eV or more."}, "notes": ["The limits are from vacancies of Ag, Cd, Al and Te; interstitial Ag, Cd, Al and Te; the antisites Te on Ag, Te on Cd, Te on Al, Ag on Te, Cd on Te, Cd on Ag, Al on Te, Al on Ag, Al on Cd, Ag on Cd, Ag on Al and Cd on Al. Net charges are in brackets, with any spin. With its electrons paired, each is taken at its usual charges, or, if it has none, at growing charges of both signs, up to one that is too great for it, and beyond 4 only as far as its ions' full charges lead. Unpaired electrons are tried where one of those states has a level for them. A listed state needn't be the defect's stable one anywhere in the gap, and at a high charge may include carriers that the host traps beside it. The supercell has 48 atoms, and its images lie 11.9 Å apart. There, at one mean-value k-point, away from Γ, VASP relaxed 78 defect structures with PBEsol, and then, with r²SCAN+rVV10, each defect's best at each charge that it held. A relaxation stops, often at its first step in the second functional, once it is predicted to gain under 4 meV more in the first or 8 meV in the second, and that gain is counted. One that runs out of steps may have up to 50 meV left. The size correction (after Kumagai and Oba) uses a static permittivity of 9.9 to 10.2 by axis.", "A limit is the Fermi level at which the first of these native defects costs nothing, and says nothing of whether a dopant dissolves or is shallow.", "The remaining notes are on the crystal's structure and ground state.", "r²SCAN+rVV10 puts Cu's and Ag's filled d levels too high, so such a compound's gap is typically 0.6 to 1.1 eV too narrow, and can close.", "With spin–orbit coupling a gap in r²SCAN+rVV10 is usually too narrow, so it needn't be nearer the real one than the gap without."], "structure": {"cell": {"a": 6.43, "c": 12.526}, "sites": [["Ag", "2a", 0, 0, 0], ["Cd", "4d", 0, 0.5, 0.25], ["Al", "2b", 0, 0, 0.5], ["Te", "8i", 0.2391, 0.2391, 0.3825]], "relaxed_in": "r²SCAN+rVV10", "starting_structure": "a calculated one, made by putting other elements into a structure from the Materials Project or the Crystallography Open Database and relaxing it with the learned potential PET-OMat"}, "values": {"host_band_gap_eV": 1.82, "p_type_limit_above_valence_band_eV": 0.38, "n_type_limit_below_conduction_band_eV": 0.69, "growth_for_these_limits": "the best for each doping"}, "ground_state": {"method": "r²SCAN+rVV10", "program": "our DFT code", "energy_above_hull_meV_per_atom": 1, "magnetic_order": "none"}, "notes_on_the_results": {"notes": ["Aligned by the mean electrostatic potential, HSE06's valence-band top lies 0.27 eV below r²SCAN+rVV10's, and its conduction-band bottom 0.15 eV above r²SCAN+rVV10's, whose gap is 1.40 eV with the supercell's settings. These values leave out spin–orbit coupling, which narrows the ground state's gap by 0.20 eV. The chemical potentials are bounded by the crystal's competing phases, calculated in our DFT code with r²SCAN+rVV10 at 0 K. Any lower form of its own formula is ignored.", "p-type limit: 0.38 eV, counted from the valence-band top into the gap. With the Fermi level there, Cd on Ag (+) costs nothing. This is in the growth that favours p-type doping most, with chemical potentials, counted from the elements at 0 K, of −0.12 eV for Ag, −1.03 eV for Cd, −1.47 eV for Al and 0.00 eV for Te, in equilibrium with elemental Te, solid CdTe from the Materials Project, solid AgAlTe₂ from the Materials Project and solid Ag₂Te from the Materials Project.", "In that growth, with the Fermi level at the valence-band top, the formation energies, in the order in which the donors would pin it, are −0.38 eV for Cd on Ag (+), −0.25 eV for Al on Cd (+), 0.07 eV for Al on Ag (2+), 0.16 eV for interstitial Ag (+), 0.69 eV for interstitial Cd (2+), 1.33 eV for interstitial Al (3+), 1.44 eV for Te on Ag (3+), 0.99 eV for Te on Cd (2+), 1.01 eV for Te on Ag (2+, spin 1/2), 0.83 eV for Te on Ag (+), 1.69 eV for the Te vacancy (2+), 2.60 eV for Ag on Te (3+), 0.96 eV for Te on Al (+), 5.12 eV for Al on Te (5+), 2.08 eV for interstitial Al (2+, spin 1/2), 1.05 eV for Te on Cd (+, spin 1/2), 3.78 eV for Al on Te (3+), 2.57 eV for Cd on Te (2+), 1.43 eV for Al on Ag (+, spin 1/2), 3.53 eV for Ag on Te (2+, spin 1/2), 4.06 eV for Al on Te (2+, spin 1/2), 2.08 eV for interstitial Cd (+, spin 1/2), 2.19 eV for Ag on Te (+), 2.88 eV for the Te vacancy (+, spin 1/2), 3.11 eV for Cd on Te (+, spin 1/2) and 4.25 eV for Al on Te (+). Where a defect costs more at a greater charge, by these energies it never takes that charge with the Fermi level in the gap. Cd on Ag (+) has 4 Te at 2.85 Å, where Ag had 4 Te at 2.79 Å.", "n-type limit: 0.69 eV, counted from the conduction-band bottom into the gap. With the Fermi level there, the Ag vacancy (−) and Ag on Cd (−) cost nothing. This is in the growth that favours n-type doping most, with chemical potentials, counted from the elements at 0 K, of 0.00 eV for Ag, −0.74 eV for Cd, −1.00 eV for Al and −0.30 eV for Te, in equilibrium with elemental Ag, solid CdTe from the Materials Project and solid AgAlTe₂ from the Materials Project.", "In that growth, with the Fermi level at the conduction-band bottom, the formation energies, in the order in which the acceptors would pin it, are −0.69 eV for the Ag vacancy (−), −0.69 eV for Ag on Cd (−), −0.53 eV for Cd on Al (−), −0.86 eV for the Cd vacancy (2−), −0.54 eV for Ag on Al (2−), −0.30 eV for the Al vacancy (3−), 0.23 eV for the Al vacancy (2−, spin 1/2), 0.27 eV for Ag on Al (−, spin 1/2), 0.56 eV for the Cd vacancy (−, spin 1/2), 1.58 eV for the Te vacancy (2−), 2.51 eV for the Te vacancy (3−, spin 1/2), 2.96 eV for Ag on Te (3−), 2.53 eV for interstitial Te (2−), 2.74 eV for Ag on Te (2−, spin 1/2), 4.13 eV for Al on Te (3−), 5.83 eV for Cd on Te (4−), 4.49 eV for Cd on Te (3−, spin 1/2), 3.18 eV for Cd on Te (2−), 3.43 eV for Al on Te (2−, spin 1/2), 2.07 eV for the Te vacancy (−, spin 1/2), 2.30 eV for Ag on Te (−), 2.43 eV for interstitial Te (−, spin 1/2), 3.01 eV for Cd on Te (−, spin 1/2) and 3.30 eV for Al on Te (−). Where a defect costs more at a greater charge, by these energies it never takes that charge with the Fermi level in the gap. For a lower form of interstitial Te (2−) and a lower form of Cd on Te (4−) there is only a rough estimate from PBEsol, by which each would pin the Fermi level later. Around the Ag vacancy (−), its 4 nearest Te (at first 2.79 Å away) move about 0.15 Å inwards.", "Te on Cd (4+), Te on Cd (3+), Te on Al (3+), Te on Al (2+), Cd on Te (4+), Cd on Te (3+) and Al on Te (4+) are left out, since each doesn't hold that charge here, and takes electrons from the valence band or from distant atoms. Whether a defect holds a charge was tested only in PBEsol or r²SCAN, so a state that is left out might be held with the Fermi level between r²SCAN's band edge and HSE06's. A hole or an electron in a wide orbital that is made of a band's own states is taken to move with that band's edge from r²SCAN to HSE06. The formation energies above include that change, which is 0.27 eV for the Cd vacancy (−, spin 1/2), 0.30 eV for Cd on Te (4−) and 0.15 eV for Cd on Te (3−, spin 1/2)."]}, "run_times": {"this_property": ["Our DFT code, r²SCAN single point, 2 runs (8 atoms): 5 s (32 k-points) and 8 s (147 k-points) on 4 vCPUs.", "Our DFT code, r²SCAN single point with band energies, 3 runs (8 atoms): from 6 s (32 k-points, bands at 3 k-points) to 9 s (75 k-points, bands at 4 k-points) on 4 vCPUs, summing to 24 s.", "Our DFT code, HSE06 single point with band energies (8 atoms, 75 k-points, bands at 1 k-point): 62 s on 16 vCPUs (AMD EPYC).", "Our DFT code, r²SCAN DFPT Γ-point phonons, permittivity and Born charges with their ground state (8 atoms, 5×5×5 k-mesh, further k-points of its own for the field's response): 63 s on 16 vCPUs (AMD EPYC).", "pydefect, finite-size charge corrections, 128 runs: 1 to 3 s each on 4 vCPUs, summing to 4.8 min.", "Its runs, timed or not, include those on the perfect crystal, and any on an element, but not those behind its hull of competing phases."]}}